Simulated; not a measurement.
{"material": "Ca(111) on SiO₂(0001) (quartz structure)", "family": "metal films on ceramics with which they would react", "design": {"metal": "Ca(111)", "substrate": "SiO2(0001)"}, "interface": "Ca(111) on SiO₂(0001) (quartz structure)", "metal_structure": "fcc", "model": "A clean film on a clean face, at 0 K. It is strained to a common cell with at least six of its atoms to a layer, and never to a smaller one or a multiple of that, even where the two lattices match, so it usually meets the face at many different sites. The work of adhesion is the work to part them, or twice the metal's surface energy if that is less. The contact angle follows from it by the Young–Dupré equation.", "method": "r²SCAN+rVV10 with PAW, in the DFT code. The learned potential PET-MAD searched for the face's reconstruction and the film's placing, and DFT relaxed the lowest that it found, with the ceramic's lower half held and the film's outer layers rigid. There is no dipole correction. Each material's crystal, the ceramic's surface energy and the metal's were calculated once beforehand, and aren't among this design's timed runs. The crystals are from the DFT code, and a surface energy whose method isn't given above is from the DFT code.", "check_against_measurements": {"summary": "This method failed its check. On 45 pairs that would react, changes in the work of adhesion were 1.3 J/m² from those of liquid drops, mostly read at second hand, where 0.45 was allowed and predicting none gives 0.94. Under half of the large changes had the right sign. The drops' works were divided by 0.78, for temperature. A real drop lies on the products of its reaction, while this film lies on the unreacted crystal. The angle was not scored, and the height and any barrier are unchecked.", "properties": {}}, "known_limit": "The work to part is the strained film's, while the metal's surface energy is the unstrained one. The contact angle, the cap on the work of adhesion and any interface energy therefore mix the two, and may be biased where the strain changes the film's area by over 5%, as it does in this cell. The size of that bias wasn't calculated.", "work_of_adhesion_J_per_m2": 0.15, "work_to_part_J_per_m2": 0.15, "work_to_part_before_sides_relax_J_per_m2": 0.16, "work_to_part_by_PET_MAD_J_per_m2": 0.39, "given_back_as_sides_relax_J_per_m2": {"film": 0.0, "ceramic": 0.0}, "contact_angle_degrees": null, "metal_surface_energy_J_per_m2": 0.56, "ceramic_surface_energy_mean_of_both_faces_J_per_m2": 0.79, "first_layer_above_highest_ceramic_atom_angstrom": 3.87, "first_layer_to_nearest_ceramic_atom": {"Ca–O": {"least_angstrom": 3.9, "mean_angstrom": 4.11, "film_atoms": 12, "film_atoms_near_the_least": 11, "near_means_within_angstrom": 0.35}, "Ca–Si": {"least_angstrom": 4.58, "mean_angstrom": 4.75, "film_atoms": 12, "film_atoms_near_the_least": 11, "near_means_within_angstrom": 0.35}}, "in_the_top_angstrom_of_a_cell_of_the_bare_face": "3 O and 2 Si", "area_angstrom2": 143.9, "film_principal_strains": [-0.0514, -0.0514], "angle_as_laid_between_film_shortest_in_plane_bond_and_face_shortest_repeat_degrees": 10.9, "k_mesh": [2, 2, 1], "electron_barrier_with_HSE06_edges_eV": 1.16, "ceramic_HSE06_gap_on_its_mesh_eV": 7.91, "barrier_range_over_the_middle_atoms_eV": 0.1, "barrier_definition": "The bulk's HSE06 conduction edge, lined up on the electrostatic potential at the slab's middle atoms, less the slab's r²SCAN+rVV10 Fermi level. The range is the span of those atoms' line-ups. That span is between single sites of a thin, relaxed slab, and isn't the mean's error. In 173 test designs the innermost atoms alone moved the mean by at most about 0.25 eV.", "structure_relaxed_by_PET_MAD": {"cell_angstrom": [[2.436, -12.66, 0.0], [12.182, -4.22, 0.0], [0.0, 0.0, 37.105]], "elements": ["O", "O", "O", "O", "O", "O", "O", "Si", "Si", "Si", "Si", "Si", "Si", "Si", "O", "O", "O", "O", "O", "O", "O", "O", "O", "O", "O", "O", "O", "O", "Si", "Si", "Si", "Si", "Si", "Si", "Si", "O", "O", "O", "O", "O", "O", "O", "O", "O", "O", "O", "O", "O", "O", "Si", "Si", "Si", "Si", "Si", "Si", "Si", "O", "O", "O", "O", "O", "O", "O", "O", "O", "O", "O", "O", "O", "O", "Si", "Si", "Si", "Si", "Si", "Si", "Si", "O", "O", "O", "O", "O", "O", "O", "O", "O", "O", "O", "O", "O", "O", "Si", "Si", "Si", "Si", "Si", "Si", "Si", "O", "O", "O", "O", "O", "O", "O", "O", "O", "O", "O", "O", "O", "O", "Si", "Si", "Si", "Si", "Si", "Si", "Si", "O", "O", "O", "O", "O", "O", "O", "O", "O", "O", "O", "O", "O", "O", "Si", "Si", "Si", "Si", "Si", "Si", "Si", "O", "O", "O", "O", "O", "O", "O", "O", "O", "O", "O", "O", "O", "O", "Si", "Si", "Si", "Si", "Si", "Si", "Si", "O", "O", "O", "O", "O", "O", "O", "O", "O", "O", "O", "O", "O", "O", "Si", "Si", "Si", "Si", "Si", "Si", "Si", "O", "O", "O", "O", "O", "O", "O", "Ca", "Ca", "Ca", "Ca", "Ca", "Ca", "Ca", "Ca", "Ca", "Ca", "Ca", "Ca", "Ca", "Ca", "Ca", "Ca", "Ca", "Ca", "Ca", "Ca", "Ca", "Ca", "Ca", "Ca", "Ca", "Ca", "Ca", "Ca", "Ca", "Ca", "Ca", "Ca", "Ca", "Ca", "Ca", "Ca", "Ca", "Ca", "Ca", "Ca", "Ca", "Ca", "Ca", "Ca", "Ca", "Ca", "Ca", "Ca"], "positions_angstrom": [[11.592, -14.593, 5.584], [4.283, -1.933, 5.584], [9.156, -10.373, 5.584], [4.283, -10.373, 5.584], [6.72, -6.153, 5.584], [1.847, -6.153, 5.584], [11.592, -6.153, 5.584], [11.003, -13.206, 6.124], [6.13, -13.206, 6.124], [8.566, -8.987, 6.124], [3.694, -8.987, 6.124], [6.13, -4.767, 6.124], [1.257, -4.767, 6.124], [11.003, -4.767, 6.124], [7.093, -11.983, 5.731], [14.402, -16.203, 5.731], [4.657, -7.763, 5.731], [11.966, -11.983, 5.731], [2.22, -3.543, 5.731], [9.53, -7.763, 5.731], [7.093, -3.543, 5.731], [9.54, -12.94, 5.5], [4.667, -12.94, 5.5], [7.104, -8.72, 5.5], [2.231, -8.72, 5.5], [4.667, -4.5, 5.5], [11.976, -8.72, 5.5], [9.54, -4.5, 5.5], [8.628, -11.783, 6.151], [3.755, -11.783, 6.151], [6.191, -7.563, 6.151], [13.5, -11.783, 6.151], [3.755, -3.343, 6.151], [11.064, -7.563, 6.151], [8.628, -3.343, 6.151], [8.422, -9.103, 7.738], [3.549, -9.103, 7.738], [5.986, -4.883, 7.738], [1.113, -4.883, 7.738], [5.986, -13.323, 7.738], [10.858, -4.883, 7.738], [10.858, -13.323, 7.738], [8.759, -11.835, 7.778], [3.887, -11.835, 7.778], [6.323, -7.615, 7.778], [13.632, -11.835, 7.778], [3.887, -3.395, 7.778], [11.196, -7.615, 7.778], [8.759, -3.395, 7.778], [9.679, -12.791, 8.711], [4.807, -12.791, 8.711], [7.243, -8.571, 8.711], [2.37, -8.571, 8.711], [4.807, -4.351, 8.711], [12.116, -8.571, 8.711], [9.679, -4.351, 8.711], [6.28, -9.734, 9.27], [13.589, -13.954, 9.27], [3.844, -5.514, 9.27], [11.153, -9.734, 9.27], [1.407, -1.294, 9.27], [8.716, -5.514, 9.27], [8.716, -13.954, 9.27], [10.385, -12.103, 9.984], [5.512, -12.103, 9.984], [7.949, -7.883, 9.984], [3.076, -7.883, 9.984], [5.512, -3.663, 9.984], [12.821, -7.883, 9.984], [10.385, -3.663, 9.984], [11.044, -10.738, 10.525], [6.171, -10.738, 10.525], [8.608, -6.518, 10.525], [3.735, -6.518, 10.525], [6.171, -2.298, 10.525], [1.298, -2.298, 10.525], [13.48, -14.958, 10.525], [7.65, -10.957, 11.128], [2.777, -10.957, 11.128], [5.214, -6.737, 11.128], [12.523, -10.957, 11.128], [2.777, -2.517, 11.128], [10.086, -6.737, 11.128], [10.086, -15.177, 11.128], [10.094, -10.173, 11.708], [5.222, -10.173, 11.708], [7.658, -5.953, 11.708], [2.785, -5.953, 11.708], [7.658, -14.393, 11.708], [0.349, -1.733, 11.708], [12.531, -14.393, 11.708], [8.615, -10.398, 12.306], [3.742, -10.398, 12.306], [6.178, -6.179, 12.306], [1.306, -6.179, 12.306], [3.742, -1.959, 12.306], [11.051, -6.179, 12.306], [11.051, -14.618, 12.306], [8.11, -9.007, 12.969], [3.24, -9.001, 12.962], [5.684, -4.781, 12.969], [12.995, -8.992, 12.946], [5.678, -13.222, 12.964], [10.559, -4.78, 12.967], [10.548, -13.227, 12.973], [8.621, -11.494, 13.521], [3.749, -11.494, 13.522], [6.192, -7.275, 13.527], [13.495, -11.487, 13.525], [3.749, -3.058, 13.52], [11.065, -7.273, 13.525], [8.625, -3.062, 13.52], [9.551, -12.666, 14.092], [4.678, -12.672, 14.085], [7.122, -8.451, 14.098], [2.242, -8.447, 14.083], [4.681, -4.232, 14.088], [12.001, -8.451, 14.076], [9.565, -4.228, 14.094], [6.26, -9.683, 14.721], [13.544, -13.894, 14.674], [3.828, -5.477, 14.685], [11.14, -9.696, 14.662], [1.377, -1.251, 14.682], [8.729, -5.478, 14.71], [8.67, -13.892, 14.693], [10.328, -12.078, 15.408], [5.456, -12.091, 15.402], [7.92, -7.871, 15.405], [3.022, -7.87, 15.401], [5.448, -3.637, 15.41], [12.794, -7.882, 15.39], [10.337, -3.629, 15.408], [10.875, -10.658, 15.896], [5.99, -10.682, 15.926], [8.448, -6.459, 15.926], [3.567, -6.457, 15.907], [5.972, -2.215, 15.909], [1.117, -2.236, 15.9], [13.289, -14.862, 15.906], [7.262, -11.034, 16.913], [2.392, -10.931, 16.889], [4.842, -6.793, 16.888], [12.152, -10.97, 16.882], [2.392, -2.519, 16.904], [9.681, -6.774, 16.969], [7.249, -2.511, 16.898], [9.842, -9.885, 16.913], [4.957, -9.957, 16.976], [7.387, -5.716, 16.932], [2.548, -5.704, 16.947], [7.37, -14.139, 16.955], [12.229, -5.738, 16.916], [12.244, -14.121, 16.934], [7.394, -11.087, 18.507], [2.505, -11.075, 18.48], [4.964, -6.862, 18.483], [12.266, -11.058, 18.479], [2.501, -2.631, 18.498], [9.809, -6.846, 18.567], [7.386, -2.622, 18.487], [5.975, -10.822, 19.262], [13.249, -15.045, 19.199], [3.542, -6.598, 19.234], [10.818, -10.824, 19.181], [1.065, -2.388, 19.208], [8.372, -6.552, 19.286], [5.934, -2.413, 19.227], [7.971, -12.517, 19.025], [3.088, -12.511, 18.921], [5.514, -8.288, 18.996], [12.813, -12.486, 18.99], [3.087, -4.05, 18.989], [10.357, -8.286, 19.042], [7.959, -4.047, 18.956], [7.399, -13.953, 18.536], [12.27, -5.519, 18.495], [4.971, -9.744, 18.558], [12.276, -13.933, 18.52], [2.554, -5.508, 18.532], [9.845, -9.717, 18.499], [7.405, -5.491, 18.508], [3.494, -9.985, 19.17], [10.79, -14.155, 19.128], [13.247, -9.934, 19.109], [8.366, -9.944, 19.096], [10.813, -5.719, 19.157], [5.92, -5.702, 19.095], [3.474, -1.482, 19.146], [11.549, -15.391, 22.045], [10.354, -9.061, 22.153], [13.952, -18.203, 22.151], [12.763, -11.856, 22.183], [13.972, -8.33, 22.144], [17.59, -17.499, 21.713], [15.18, -14.649, 22.065], [16.387, -11.141, 22.04], [7.896, -16.077, 21.702], [6.662, -9.792, 22.009], [7.913, -6.289, 22.01], [9.131, -12.568, 21.735], [9.882, -16.795, 25.112], [8.7, -10.477, 25.146], [9.898, -6.928, 25.205], [11.104, -13.246, 25.156], [12.37, -9.71, 25.244], [16.0, -18.855, 25.181], [13.518, -16.046, 25.199], [14.79, -12.552, 25.196], [16.029, -9.044, 25.155], [17.202, -15.395, 25.129], [6.268, -7.683, 25.158], [7.466, -13.972, 24.968], [5.835, -5.535, 28.402], [7.054, -11.865, 28.402], [8.272, -8.348, 28.402], [9.49, -14.678, 28.402], [10.708, -11.161, 28.402], [11.926, -7.645, 28.402], [11.926, -17.491, 28.402], [13.144, -13.974, 28.402], [14.363, -10.458, 28.402], [15.581, -16.788, 28.402], [16.799, -13.271, 28.402], [18.017, -19.601, 28.402], [11.52, -15.381, 31.605], [10.302, -9.051, 31.605], [13.957, -18.194, 31.605], [12.738, -11.864, 31.605], [13.957, -8.348, 31.605], [17.611, -17.491, 31.605], [15.175, -14.678, 31.605], [16.393, -11.161, 31.605], [7.866, -16.084, 31.605], [6.648, -9.754, 31.605], [7.866, -6.238, 31.605], [9.084, -12.568, 31.605]]}, "structure_relaxed_by_DFT": {"cell_angstrom": [[2.436, -12.66, 0.0], [12.182, -4.22, 0.0], [0.0, 0.0, 37.105]], "elements": ["O", "O", "O", "O", "O", "O", "O", "Si", "Si", "Si", "Si", "Si", "Si", "Si", "O", "O", "O", "O", "O", "O", "O", "O", "O", "O", "O", "O", "O", "O", "Si", "Si", "Si", "Si", "Si", "Si", "Si", "O", "O", "O", "O", "O", "O", "O", "O", "O", "O", "O", "O", "O", "O", "Si", "Si", "Si", "Si", "Si", "Si", "Si", "O", "O", "O", "O", "O", "O", "O", "O", "O", "O", "O", "O", "O", "O", "Si", "Si", "Si", "Si", "Si", "Si", "Si", "O", "O", "O", "O", "O", "O", "O", "O", "O", "O", "O", "O", "O", "O", "Si", "Si", "Si", "Si", "Si", "Si", "Si", "O", "O", "O", "O", "O", "O", "O", "O", "O", "O", "O", "O", "O", "O", "Si", "Si", "Si", "Si", "Si", "Si", "Si", "O", "O", "O", "O", "O", "O", "O", "O", "O", "O", "O", "O", "O", "O", "Si", "Si", "Si", "Si", "Si", "Si", "Si", "O", "O", "O", "O", "O", "O", "O", "O", "O", "O", "O", "O", "O", "O", "Si", "Si", "Si", "Si", "Si", "Si", "Si", "O", "O", "O", "O", "O", "O", "O", "O", "O", "O", "O", "O", "O", "O", "Si", "Si", "Si", "Si", "Si", "Si", "Si", "O", "O", "O", "O", "O", "O", "O", "Ca", "Ca", "Ca", "Ca", "Ca", "Ca", "Ca", "Ca", "Ca", "Ca", "Ca", "Ca", "Ca", "Ca", "Ca", "Ca", "Ca", "Ca", "Ca", "Ca", "Ca", "Ca", "Ca", "Ca", "Ca", "Ca", "Ca", "Ca", "Ca", "Ca", "Ca", "Ca", "Ca", "Ca", "Ca", "Ca", "Ca", "Ca", "Ca", "Ca", "Ca", "Ca", "Ca", "Ca", "Ca", "Ca", "Ca", "Ca"], "positions_angstrom": [[11.592, -14.593, 5.584], [4.283, -1.933, 5.584], [9.156, -10.373, 5.584], [4.283, -10.373, 5.584], [6.72, -6.153, 5.584], [1.847, -6.153, 5.584], [11.592, -6.153, 5.584], [11.003, -13.206, 6.124], [6.13, -13.206, 6.124], [8.566, -8.987, 6.124], [3.694, -8.987, 6.124], [6.13, -4.767, 6.124], [1.257, -4.767, 6.124], [11.003, -4.767, 6.124], [7.093, -11.983, 5.731], [14.402, -16.203, 5.731], [4.657, -7.763, 5.731], [11.966, -11.983, 5.731], [2.22, -3.543, 5.731], [9.53, -7.763, 5.731], [7.093, -3.543, 5.731], [9.54, -12.94, 5.5], [4.667, -12.94, 5.5], [7.104, -8.72, 5.5], [2.231, -8.72, 5.5], [4.667, -4.5, 5.5], [11.976, -8.72, 5.5], [9.54, -4.5, 5.5], [8.628, -11.783, 6.151], [3.755, -11.783, 6.151], [6.191, -7.563, 6.151], [13.5, -11.783, 6.151], [3.755, -3.343, 6.151], [11.064, -7.563, 6.151], [8.628, -3.343, 6.151], [8.422, -9.103, 7.738], [3.549, -9.103, 7.738], [5.986, -4.883, 7.738], [1.113, -4.883, 7.738], [5.986, -13.323, 7.738], [10.858, -4.883, 7.738], [10.858, -13.323, 7.738], [8.759, -11.835, 7.778], [3.887, -11.835, 7.778], [6.323, -7.615, 7.778], [13.632, -11.835, 7.778], [3.887, -3.395, 7.778], [11.196, -7.615, 7.778], [8.759, -3.395, 7.778], [9.679, -12.791, 8.711], [4.807, -12.791, 8.711], [7.243, -8.571, 8.711], [2.37, -8.571, 8.711], [4.807, -4.351, 8.711], [12.116, -8.571, 8.711], [9.679, -4.351, 8.711], [6.28, -9.734, 9.27], [13.589, -13.954, 9.27], [3.844, -5.514, 9.27], [11.153, -9.734, 9.27], [1.407, -1.294, 9.27], [8.716, -5.514, 9.27], [8.716, -13.954, 9.27], [10.385, -12.103, 9.984], [5.512, -12.103, 9.984], [7.949, -7.883, 9.984], [3.076, -7.883, 9.984], [5.512, -3.663, 9.984], [12.821, -7.883, 9.984], [10.385, -3.663, 9.984], [11.044, -10.738, 10.525], [6.171, -10.738, 10.525], [8.608, -6.518, 10.525], [3.735, -6.518, 10.525], [6.171, -2.298, 10.525], [1.298, -2.298, 10.525], [13.48, -14.958, 10.525], [7.65, -10.957, 11.128], [2.777, -10.957, 11.128], [5.214, -6.737, 11.128], [12.523, -10.957, 11.128], [2.777, -2.517, 11.128], [10.086, -6.737, 11.128], [10.086, -15.177, 11.128], [10.094, -10.173, 11.708], [5.222, -10.173, 11.708], [7.658, -5.953, 11.708], [2.785, -5.953, 11.708], [7.658, -14.393, 11.708], [0.349, -1.733, 11.708], [12.531, -14.393, 11.708], [8.615, -10.398, 12.306], [3.742, -10.398, 12.306], [6.178, -6.179, 12.306], [1.306, -6.179, 12.306], [3.742, -1.959, 12.306], [11.051, -6.179, 12.306], [11.051, -14.618, 12.306], [8.119, -8.992, 12.926], [3.247, -8.991, 12.924], [5.684, -4.772, 12.926], [12.994, -8.99, 12.922], [5.684, -13.211, 12.925], [10.558, -4.772, 12.926], [10.556, -13.213, 12.928], [8.62, -11.522, 13.474], [3.748, -11.522, 13.475], [6.186, -7.301, 13.476], [13.493, -11.52, 13.475], [3.748, -3.082, 13.474], [11.058, -7.302, 13.475], [8.621, -3.084, 13.474], [9.558, -12.68, 14.087], [4.687, -12.68, 14.085], [7.125, -8.46, 14.088], [2.25, -8.459, 14.084], [4.687, -4.24, 14.086], [11.998, -8.461, 14.084], [9.562, -4.24, 14.088], [6.276, -9.721, 14.621], [13.581, -13.941, 14.612], [3.84, -5.504, 14.615], [11.15, -9.725, 14.611], [1.402, -1.283, 14.614], [8.72, -5.505, 14.622], [8.707, -13.94, 14.618], [10.346, -12.074, 15.357], [5.476, -12.076, 15.355], [7.918, -7.857, 15.356], [3.04, -7.857, 15.354], [5.475, -3.634, 15.357], [12.789, -7.859, 15.353], [10.349, -3.632, 15.357], [10.893, -10.658, 15.896], [6.019, -10.662, 15.901], [8.46, -6.444, 15.903], [3.584, -6.442, 15.897], [6.016, -2.219, 15.9], [1.146, -2.222, 15.896], [13.326, -14.875, 15.897], [7.307, -10.988, 16.832], [2.436, -10.972, 16.825], [4.873, -6.764, 16.827], [12.182, -10.98, 16.826], [2.435, -2.537, 16.828], [9.741, -6.764, 16.846], [7.306, -2.535, 16.83], [9.855, -9.879, 16.864], [4.979, -9.894, 16.874], [7.415, -5.673, 16.869], [2.546, -5.671, 16.869], [7.412, -14.11, 16.873], [12.281, -5.675, 16.862], [12.287, -14.102, 16.866], [7.421, -11.062, 18.456], [2.547, -11.059, 18.449], [4.986, -6.839, 18.451], [12.293, -11.056, 18.451], [2.547, -2.619, 18.453], [9.854, -6.837, 18.471], [7.42, -2.616, 18.454], [5.963, -10.846, 19.112], [13.268, -15.068, 19.099], [3.528, -6.628, 19.107], [10.831, -10.847, 19.098], [1.085, -2.41, 19.099], [8.393, -6.617, 19.121], [5.959, -2.411, 19.108], [8.019, -12.487, 18.886], [3.146, -12.487, 18.866], [5.582, -8.266, 18.88], [12.889, -12.482, 18.883], [3.144, -4.045, 18.879], [10.447, -8.266, 18.896], [8.02, -4.042, 18.875], [7.436, -13.931, 18.486], [12.309, -5.492, 18.474], [5.001, -9.711, 18.486], [12.31, -13.926, 18.48], [2.567, -5.491, 18.482], [9.872, -9.708, 18.477], [7.436, -5.485, 18.48], [3.502, -9.895, 19.022], [10.811, -14.108, 19.016], [13.248, -9.889, 19.012], [8.373, -9.889, 19.01], [10.815, -5.67, 19.024], [5.936, -5.665, 19.009], [3.499, -1.449, 19.019], [11.583, -15.363, 22.991], [10.367, -9.029, 23.042], [14.008, -18.166, 23.031], [12.802, -11.84, 23.048], [14.007, -8.317, 23.023], [17.665, -17.462, 22.948], [15.234, -14.646, 23.015], [16.445, -11.135, 22.993], [7.921, -16.064, 22.916], [6.71, -9.734, 22.988], [7.925, -6.227, 22.976], [9.151, -12.548, 22.962], [9.944, -16.771, 26.188], [8.731, -10.448, 26.212], [9.944, -6.919, 26.222], [11.162, -13.252, 26.216], [12.388, -9.73, 26.238], [16.039, -18.873, 26.218], [13.598, -16.058, 26.225], [14.827, -12.547, 26.23], [16.045, -9.032, 26.203], [17.259, -15.368, 26.208], [6.297, -7.632, 26.205], [7.511, -13.962, 26.178], [5.883, -5.52, 29.482], [7.102, -11.85, 29.482], [8.32, -8.333, 29.482], [9.538, -14.663, 29.482], [10.756, -11.146, 29.482], [11.974, -7.63, 29.482], [11.974, -17.476, 29.482], [13.193, -13.96, 29.482], [14.411, -10.443, 29.482], [15.629, -16.773, 29.482], [16.847, -13.256, 29.482], [18.065, -19.586, 29.482], [11.568, -15.366, 32.686], [10.35, -9.036, 32.686], [14.005, -18.18, 32.686], [12.786, -11.85, 32.686], [14.005, -8.333, 32.686], [17.659, -17.476, 32.686], [15.223, -14.663, 32.686], [16.441, -11.146, 32.686], [7.914, -16.07, 32.686], [6.696, -9.74, 32.686], [7.914, -6.223, 32.686], [9.132, -12.553, 32.686]]}, "notes_on_the_results": {"warnings": ["By PET-MAD's energies of known phases, these two would react, by 0.84 eV an atom. This is their contact before any new phase has grown."], "why_null": "Values of contact_angle_degrees that aren't known to be sound are left out."}, "run_times": ["search of a film's placings with PET-MAD (237 atoms): 172 s on 16 vCPUs (AMD EPYC).", "r²SCAN+rVV10 relaxation of a slab, 5 runs (48 to 237 atoms): 27 to 1,820 s each on 16 vCPUs (AMD EPYC, Intel Xeon).", "r²SCAN+rVV10 relaxation of a joined cell (237 atoms): 470 s on 32 vCPUs (AMD EPYC).", "r²SCAN+rVV10 relaxation of a bare slab, 2 runs (189 atoms): 242 to 305 s each on 16 vCPUs (Intel Xeon).", "r²SCAN+rVV10 relaxation of a bare film in the DFT code, 2 runs (48 atoms): 46 to 126 s each on 16 vCPUs (AMD EPYC).", "r²SCAN+rVV10 single point of a crystal (9 atoms): 11 s on 16 vCPUs (Intel Xeon).", "HSE06 single point of a crystal (9 atoms): 10 s on 16 vCPUs (AMD EPYC).", "r²SCAN+rVV10 single point of a joined cell (237 atoms): 116 s on 32 vCPUs (AMD EPYC)."]}